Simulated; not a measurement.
{"formula": "SrO2", "space_group": "Pnma", "property": "Seebeck coefficient against doping and temperature", "of": {"carriers": "holes"}, "method": {"name": "Boltzmann equation at a constant relaxation time, on HSE06's bands with spin–orbit coupling, as our own script fitted them to its levels and r²SCAN's", "program": "The DFT code and BoltzTraP2 26.3.1", "known_error": "In our only tests with gaps over 1 eV in r²SCAN, on three oxides and TiCoSb, whose gaps reach 2.2 eV, it fell short of all 14 measured coefficients, typically by a third. Our checks add no k-points between the lines that a note describes, so a value can occasionally be off by several times what they show, above all where many bands cross near an edge, as in a supercell."}, "notes": ["Each mass is that of one parabolic band with as many holes and the same conductivity or Seebeck coefficient.", "The values without an axis are for grains of all orientations side by side.", "While one sign of carrier conducts, the coefficient depends on how the relaxation time changes with energy, and not on its length. The second set of values has scattering in proportion to the density of states, which in doped crystals missed measurements by more, nearly always falling short, and sometimes had the wrong sign.", "Doping only moves the Fermi level in the static crystal's bands, which is crude at 10²¹ per cm³. Phonon drag and polarons are left out, and whether the crystal can be so doped or so heated isn't calculated.", "The remaining notes are on the crystal's structure and ground state.", "The crystal's structure is within 0.1 Å of space group Immm.", "The gap in r²SCAN is typically 20 to 30% too narrow, by our tests."], "caution": "Some of these results are doubtful; see the notes after them.", "structure": {"cell": {"a": 8.462, "b": 4.896, "c": 4.402}, "sites": [["Sr", "4c", 0.125, 0.25, 0.2427], ["O", "4c", 0.3705, 0.25, 0.574], ["O", "4c", 0.3798, 0.25, 0.9135]], "relaxed_in": "r²SCAN", "starting_structure": "a calculated one from the Materials Project"}, "values": {"net_doping_per_cm3": [1e+18, 1e+19, 1e+20, 1e+21], "seebeck_coefficient_microvolt_per_K": {"300 K": [654, 457, 270, 140], "600 K": [798, 600, 404, 223], "900 K": [856, 657, 460, 266]}, "seebeck_coefficient_with_scattering_by_density_of_states_microvolt_per_K": {"300 K": [564, 367, 176, 37], "600 K": [685, 487, 292, 124], "900 K": [765, 567, 370, 188]}, "seebeck_coefficient_by_axis_microvolt_per_K": {"a": {"300 K": [656, 459, 271, 138], "600 K": [796, 597, 401, 220], "900 K": [855, 656, 458, 266]}, "b": {"300 K": [626, 429, 240, 110], "600 K": [770, 572, 377, 205], "900 K": [849, 650, 453, null]}, "c": {"300 K": [667, 470, 283, 153], "600 K": [809, 611, 415, 231], "900 K": [859, 660, 462, 267]}}, "conductivity_over_relaxation_time_1e18_per_ohm_m_s": {"300 K": [0.018, 0.18, 1.8, 15], "600 K": [0.015, 0.14, 1.4, 13], "900 K": [0.012, 0.12, 1.2, 12]}, "conductivity_over_relaxation_time_by_axis_1e18_per_ohm_m_s": {"a": {"300 K": [0.021, 0.2, 2.0, 18], "600 K": [0.016, 0.16, 1.6, 15], "900 K": [0.014, 0.14, 1.4, 13]}, "b": {"300 K": [0.012, 0.12, 1.1, 7.6], "600 K": [0.0073, 0.073, 0.71, 6.1], "900 K": [0.0057, 0.057, 0.56, null]}, "c": {"300 K": [0.022, 0.22, 2.2, 21], "600 K": [0.02, 0.2, 2.0, 19], "900 K": [0.017, 0.17, 1.7, 17]}}, "fermi_level_below_the_valence_band_top_eV": {"300 K": [-0.13, -0.07, 0.0, 0.09], "600 K": [-0.33, -0.21, -0.09, 0.04], "900 K": [-0.56, -0.38, -0.2, -0.02]}, "conductivity_mass_in_electron_masses": {"300 K": [1.5, 1.6, 1.6, 1.8], "600 K": [1.9, 1.9, 2.0, 2.1], "900 K": [2.3, 2.3, 2.3, 2.4]}, "seebeck_mass_in_electron_masses": {"300 K": [3.5, 3.5, 3.7, 5.6], "600 K": [5.3, 5.3, 5.4, 5.8], "900 K": [5.5, 5.5, 5.5, 5.6]}, "highest_power_factor_over_relaxation_time_1e10_W_per_m_K2_s": {"300 K": 31, "600 K": 67, "900 K": 83}, "doping_at_that_power_factor_per_cm3": {"300 K": 1e+21, "600 K": 1e+21, "900 K": 1e+21}, "seebeck_coefficient_at_that_power_factor_microvolt_per_K": {"300 K": 140, "600 K": 223, "900 K": 266}, "gap_of_these_bands_eV": 4.25}, "ground_state": {"method": "r²SCAN", "program": "dft", "energy_above_hull_meV_per_atom": 23, "magnetic_order": "none"}, "notes_on_the_results": {"notes": ["The bands are r²SCAN's, corrected by a fit to HSE06's own levels at 68 k-points. Near the edges the fit misses a point that is left out of it by about 7 meV, on average.", "The bands have a gap of 4.25 eV, against a gap of 2.74 eV in r²SCAN with spin–orbit coupling.", "Within 0.3 eV of their top, the valence bands have maxima at the zone-boundary point k = (0, 0.5, 0) (one valley, shared by 2 bands) and at a point near k = (0, 0, 0.42) (2 valleys, 0.08 eV lower). Here k is in the reciprocal axes of the conventional cell. Valleys with a barrier of under 15 meV between them count as one. Where two bands cross, the interpolation can make the crossing look like a valley.", "The sums count the calculated bands' states within 1.2 eV of the band edges, with BoltzTraP2's limit on the Fermi function's argument (fd._FD_XMAX) set to 60. For the second set, our script finds the mean squared velocity at each energy in bins of 0.005 meV, on up to eight randomly shifted k-meshes.", "BoltzTraP2 interpolated the bands from 1,082 k-points that symmetry leaves distinct, and misses further points near the edges by about 2 meV. The crystal's lattice planes lie up to 8.5 Å apart, so each k-point near a band edge was put on a line of 12 across the zone, at right angles to those planes. As a check, the sums were repeated with lines of half as many, and with a Fourier series that is smoother from one line to the next, each time with other random shifts. That changes the given tables of Seebeck coefficients and conductivities by 5% or less, with a coefficient's size taken as at least 86 μV/K and at most 500. Any that it changes by over 5%, or doesn't give, is null, as is an axis's coefficient wherever its conductivity is. So is any mass or power factor that rests on one, or itself changes by over 10%, or whose best doping isn't settled.", "The highest power factor is sought among the dopings of 10¹⁷ to 10²¹ per cm³ that give the coefficient the carriers' own sign, and leave the Fermi level within 0.5 eV of the gap. At 300, 600 and 900 K it is still rising at one of those limits.", "The remaining notes are on the crystal's structure and ground state.", "The crystal's relaxation moved far from the starting structure.", "The crystal lies 23 meV per atom above another structure of this formula, one from OQMD in space group C2/c.", "Another structure of this formula, a measured one (COD 1010114) in space group I4/mmm, lies 13 meV per atom below the crystal."]}, "run_times": {"this_property": ["r²SCAN+SOC single point with band energies, 13 runs (12 atoms, 48 k-points): from 13 s (bands at 10 k-points) to 2.6 min (bands at 143 k-points) on 16 vCPUs, summing to 13 min.", "Gaussian-process model of a hybrid's correction to the bands, 4 runs: 2 to 3 s each on 4 vCPUs (AMD EPYC), summing to 9 s.", "HSE06+SOC single point with band energies, 3 runs (12 atoms, 24 k-points, light settings): from 2.4 min (bands at 18 k-points) to 2.9 min (bands at 22 k-points) on 16 vCPUs (AMD EPYC), summing to 7.9 min.", "BoltzTraP2, band interpolation and Boltzmann transport, 3 runs (12 atoms, 12 bands): from 22 s (815 irreducible k-points) to 26 s (1,082 irreducible k-points) on 4 vCPUs (AMD EPYC), summing to 71 s.", "BoltzTraP2, band interpolation and search for valleys (12 atoms, 12 bands, 373 irreducible k-points): 4 s on 4 vCPUs (AMD EPYC).", "Together these used 5.6 vCPU-hours."]}}